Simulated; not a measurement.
{"formula": "MgIrSb", "space_group": "Pnma", "property": "Mössbauer parameters", "of": {"nucleus": "121Sb"}, "method": {"name": "r²SCAN", "program": "dft", "known_error": "In our tests its isomer shifts missed 16 measured ones by 0.5 mm/s on average, and its quadrupole couplings missed 83 measured ones of various elements, three of them Sb's, by 10% in the median."}, "notes": ["The parameters are for atoms at rest. Velocities are for the γ ray of 37.13 keV. The coupling is eQVzz, for the ground level's tabulated quadrupole moment Q of −543 mb (Stone, IAEA, INDC(NDS)-0833, 2021).", "The isomer shift is against InSb, from the density at the nucleus by a straight line that is fitted to the measured shifts of 16 sites. In our tests that line put InSb itself at +0.47 mm/s, and not at zero. How well it ranks similar crystals hasn't been tested.", "Spin–orbit coupling is left out, which can move the gradients at and beside Ir and Sb. In our tests it moved some heavy elements' by next to nothing, and Bi's in Bi₂Se₃ by over half."], "caution": "The crystal's structure or ground state is in some doubt; see the notes after the results.", "values": {"sites": {"Sb": {"isomer_shift_mm_per_s": 2.01, "quadrupole_coupling_mm_per_s": -5.28, "Vzz_1e21_V_per_m2": 12.0, "asymmetry": 0.61, "Vzz_axis": "along a"}}}, "structure": {"cell": {"a": 6.778, "b": 4.078, "c": 8.297}, "sites": [["Mg", "4c", 0.0231, 0.25, 0.1691], ["Ir", "4c", 0.2864, 0.25, 0.8665], ["Sb", "4c", 0.1722, 0.25, 0.5656]], "relaxed_in": "r²SCAN", "starting_structure": "a calculated one from the Alexandria database"}, "ground_state": {"method": "r²SCAN", "program": "dft", "energy_above_hull_meV_per_atom": 89, "magnetic_order": "none"}, "notes_on_the_results": {"notes": ["By Löwdin's projections, Sb's valence shell holds 1.65 s and 3.71 p electrons, of which the p orbital along the axis of Vzz holds 1.18 electrons, and the two across it 1.26 each on average. These counts move charge from anions to cations, so they compare only between sites with like neighbours, and to about 0.03 electron. In our tests an imbalance of under 0.2 electron followed the gradient poorly. In a few test crystals an s electron was worth about −19 mm/s of shift, and a p electron +1.", "The remaining notes are on the crystal's structure and ground state.", "The crystal lies 89 meV per atom above another structure of this formula, one from our own calculations in space group Fm-3m."]}, "run_times": {"this_property": ["r²SCAN single point with electric field gradients (12 atoms, 840 k-points): 15 s on 16 vCPUs (Intel Xeon).", "r²SCAN single point with electric field gradients (12 atoms, 360 k-points): 34 s on 4 vCPUs (Intel Xeon).", "r²SCAN single point (12 atoms, 360 k-points): 51 s on 4 vCPUs (Intel Xeon).", "Together these used 9.7 vCPU-minutes."]}}